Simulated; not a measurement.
{"formula": "Pd12Au3In", "space_group": "P4/mmm", "property": "magnetic ground state among collinear orders", "method": {"name": "r²SCAN", "program": "dft", "known_error": "On metals with no moment on V to Ni or in an f shell in our tests, it told rightly whether a magnet has a net moment or is an antiferromagnet in 4 of 7, gave moments to 7 of 18 that have no magnetic order, and made weak magnets' moments several times too large. Its competing phases and elements may have used any of our builds. Put on one zero, their energies agreed within 0.13 meV per atom in nine of ten, but about one magnetic run in fifty ended in another state."}, "notes": ["The moments are spins alone, and a site's is that within a sphere whose radius is about 0.4 of its atom's shortest bond.", "A label such as Pd1 counts that element's sites, in the structure's order.", "The values with spin–orbit coupling rest on a further run, with no atom moved and the spins started along c. All the others leave it out.", "This is the lowest state found from eight collinear starts."], "caution": "Some of these results are doubtful; see the notes after them.", "values": {"magnetic_order": "ferromagnetic", "kind_of_order_is_decided_in_this_method": false, "net_moment_μB_per_formula_unit": 0.35, "magnetisation_T": 0.016, "site_moments_μB": {"Pd1": 0.06, "Pd4": 0.05}, "spin_polarisation_at_fermi_level_percent": -6, "with_spin_orbit": {"sizes_of_spin_moments_μB": {"Pd": 0.07}, "net_spin_moment_μB_per_formula_unit": 0.81}, "without_it_on_the_same_k_points": {"sizes_of_spin_moments_μB": {"Pd": {"from": 0.04, "to": 0.18}}, "net_spin_moment_μB_per_formula_unit": 1.11}}, "structure": {"cell": {"a": 3.981, "c": 15.788}, "sites": [["Pd", "1a", 0, 0, 0], ["Pd", "1b", 0, 0, 0.5], ["Pd", "2g", 0, 0, 0.2489], ["Pd", "4i", 0, 0.5, 0.1245], ["Pd", "4i", 0, 0.5, 0.3748], ["Au", "1c", 0.5, 0.5, 0], ["Au", "2h", 0.5, 0.5, 0.2496], ["In", "1d", 0.5, 0.5, 0.5]], "relaxed_in": "r²SCAN", "starting_structure": "a calculated one from the Alexandria database"}, "ground_state": {"method": "r²SCAN", "program": "dft", "energy_above_hull_meV_per_atom": 7}, "notes_on_the_results": {"notes": ["Its moments are too faint for the states to be ranked, so the kind of order isn't decided.", "The polarisation is averaged over about 0.1 eV, and is negative since it favours the minority spin.", "DFT often gives a metal weak moments that the real one lacks, so this one's may not be real.", "Its states at the Fermi level have no value with spin–orbit coupling, since the ground state and the further runs with it and without it don't all have the same net moment, which may or may not be the coupling's doing."]}}